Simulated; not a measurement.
{"formula": "ZnCr2S4", "space_group": "Fd-3m", "property": "band gap and magnetic moments under pressure", "method": {"name": "r²SCAN, from cells of slightly less and more volume with the shape and atoms relaxed, at 0 K", "program": "dft", "known_error": "In our tests of r²SCAN on nine mostly stiff crystals without moments, the gap's dE/d ln V was on average 1.0 eV from the measured one and its dE/dP 7 meV per GPa, though a soft crystal's error per GPa can be many times that, and those tests say nothing of a magnet's slopes."}, "notes": ["The remaining notes are on the crystal's structure and ground state.", "r²SCAN can choose the wrong magnetic order, or give one to a crystal that really has none."], "caution": "The crystal's structure or ground state is in some doubt; see the notes after the results.", "values": {"gap_slope_with_pressure_meV_per_GPa": -38.7, "gap_slope_with_log_volume_eV": 3.73, "least_direct_gap_slope_with_log_volume_eV": 3.51, "log_moment_slope_with_log_volume": 0.37, "hydrostatic_bulk_modulus_GPa": 96.3}, "structure": {"origin_choice": 2, "cell": {"a": 10.004}, "sites": [["Zn", "8a", 0.125, 0.125, 0.125], ["Cr", "16d", 0.5, 0.5, 0.5], ["S", "32e", 0.2596, 0.2596, 0.2596]], "relaxed_in": "r²SCAN", "starting_structure": "a measured one from the Crystallography Open Database"}, "measured": ["The measured bulk modulus is 96 GPa, at room temperature, by x-ray diffraction under pressure, on a powder (Efthimiopoulos et al., Journal of Physical Chemistry C, 2017).", "A bulk modulus that is fitted to volumes under pressure depends on how fast the fit lets it rise with pressure, and can be off by several per cent. At room temperature it also tends to lie below its value at 0 K."], "ground_state": {"method": "r²SCAN", "program": "dft", "energy_above_hull_meV_per_atom": 0, "band_gap_eV": 0.93, "magnetic_order": "ferromagnetic"}, "notes_on_the_results": {"notes": ["With 2% less and more volume (steps of 0.02 in ln V), and the shape and atoms relaxed, in the same magnetic order, the pressure changes by +2.01 and −1.84 GPa, which is a bulk modulus of 96.3 GPa.", "The r²SCAN gap changes by −77 meV when squeezed and by +72 meV when stretched, so dE/d ln V is 3.73 eV and dE/dP is −38.7 meV per GPa.", "The least direct gap changes by −73 meV when squeezed and by +68 meV when stretched, so its dE/d ln V is 3.51 eV and its dE/dP is −36.4 meV per GPa.", "The integral of the spin density's size, which is 0.96 μB per atom, changes by −0.73% when squeezed and by +0.76% when stretched, so d ln m/d ln V is 0.37. The net moment doesn't change.", "The remaining notes are on the crystal's structure and ground state.", "The gap depends on the magnetic order: on the k-points of the final runs in r²SCAN, an order with opposed spins at +1.5 meV per Cr has a gap about 0.7 eV wider than the given order's.", "Without a U, the gap in r²SCAN of a compound with moments on an open d shell can be several times too narrow."]}, "run_times": {"this_property": ["r²SCAN relaxation in a fixed cell, 3 runs (14 atoms, 6×6×6 k-mesh, spin-polarised): from 10 s to 12 s (both of those: 3 steps) on 16 vCPUs (AMD EPYC), summing to 34 s.", "r²SCAN single point with band energies, 3 runs (14 atoms, 6×6×6 k-mesh, bands at 10 k-points, spin-polarised): 15 s each on 4 vCPUs (AMD EPYC), summing to 45 s.", "Together these used 12 vCPU-minutes."]}}